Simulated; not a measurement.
{"formula": "MnPdCu2", "space_group": "P4/mmm", "property": "orbital make-up of the electronic states", "method": {"name": "r²SCAN, with Löwdin's projections of the states", "program": "our DFT code", "known_error": "In our tests on 61 crystals, our DFT code and VASP agreed within 0.05 eV on a centre and 1 point on a share nine times in ten, but another choice of orbitals often changes a share by 10 to 60% of itself, and typically moves a centre by 0.1 eV, or by 0.3 for an early metal's d and 0.7 for a metal's p."}, "notes": ["Our DFT code projects the states on free atoms' orbitals, made orthogonal by Löwdin's method, and our own script averages over energy, so counts and shares are approximate.", "A shell's centre is the mean energy of the middle 80% of its filled states, over all its element's atoms, and its marks are the means around their 10% and 90% points. Its count includes its share of the bonds, so a formally empty shell has one too.", "Energies are from the Fermi level, and states are counted down to −12 eV. A shell may have gaps between its marks, so its centre is a mean and needn't be a level. Weight in a distant band can pull a mark far out, and the centre too.", "Densities of states are of both spins, and are converged to about 5%, except beside narrow peaks and in dips. Those at the Fermi level are averaged over about 0.1 eV, so beside a steep edge they take in its tail.", "The remaining notes are on the crystal's structure and ground state.", "r²SCAN can give a metal moments that are too large, or that the real one lacks, and can choose the wrong order."], "caution": "Some of these results are doubtful; see the notes after them.", "values": {"filled_shells": {"Mn 3d": {"electrons_per_atom": 5.5, "centre_eV": -3.54, "lower_mark_eV": -5.3, "upper_mark_eV": -1.8}, "Pd 4d": {"electrons_per_atom": 9.4, "centre_eV": -3.65, "lower_mark_eV": -5.4, "upper_mark_eV": -1.8}, "Cu 3d": {"electrons_per_atom": 9.8, "centre_eV": -3.14, "lower_mark_eV": -4.6, "upper_mark_eV": -2.0}}, "states_at_the_fermi_level_per_eV_per_atom": 0.22, "mean_states_per_eV_per_atom_in_ranges_from_the_fermi_level": {"−1.5 to 0 eV": 0.32, "−0.3 to 0 eV": 0.21, "0 to 0.3 eV": 0.24, "0 to 1.5 eV": 0.61}, "shares_at_the_fermi_level_percent": {"Mn 3d": 15, "Cu 3d": 14, "Pd 4d": 8, "the rest": 63}, "states_at_the_fermi_level_per_eV_per_atom_of_its_element": {"Mn 3d": 0.13, "Pd 4d": 0.072, "Cu 3d": 0.061}}, "structure": {"cell": {"a": 3.755, "c": 3.75}, "sites": [["Mn", "1a", 0, 0, 0], ["Pd", "1c", 0.5, 0.5, 0], ["Cu", "2e", 0, 0.5, 0.5]], "relaxed_in": "r²SCAN", "starting_structure": "a calculated one from the Open Quantum Materials Database"}, "ground_state": {"method": "r²SCAN", "program": "our DFT code", "energy_above_hull_meV_per_atom": 57, "magnetic_order": "ferromagnetic"}, "notes_on_the_results": {"notes": ["Within 1.5 eV of the Fermi level the density of states, per eV and atom and averaged over about 0.1 eV, is highest (1.10) at +1.15 eV. Within 1.5 eV of the Fermi level it is lowest (0.21) at −0.15 eV.", "The rest of the states lies in shells that aren't named, such as most elements' outer s, or in no orbital, as between the atoms. At the Fermi level it is so large that the named shells are a poor description. Most metals' empty p shells aren't projected on, so their neighbours' counts and shares take in part of that weight."]}, "run_times": {"this_property": ["Our DFT code, r²SCAN single point with density of states (4 atoms, 10×10×10 k-mesh, 18×18×18 k-mesh for the density of states, spin-polarised): 75 s on 4 vCPUs (Intel Xeon)."]}}